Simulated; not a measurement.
{"formula": "ThNi2Al3", "space_group": "P6/mmm", "property": "electric field gradients and quadrupole couplings", "method": {"name": "r²SCAN", "program": "our DFT code", "known_error": "In our tests on 74 crystals, 83 quadrupole couplings of various elements lay typically 10% from the measured ones, and within 25% four times in five, though small ones can be far off."}, "notes": ["The gradients are for atoms at rest. Vzz is the tensor's principal value of largest size. A coupling is the size of eQVzz/h, for the isotope's tabulated quadrupole moment Q (Stone, IAEA, INDC(NDS)-0833, 2021).", "Spin–orbit coupling is left out, which can move the gradients at and beside Th. In our tests it moved some heavy elements' by next to nothing, and Bi's in Bi₂Se₃ by over half.", "The gradient at Ni is less sure than the known error says. In our repeats of gradients over 0.3 × 10²¹ V/m² that passed our other checks, our DFT code's and VASP's sizes differed by over a quarter at 17 of 48 sites of Ni and 12 of 44 of Ir, against 4% of all others.", "We haven't compared a gradient at Th with measurement, so the known error doesn't cover it."], "caution": "Some of these results are doubtful; see the notes after them.", "structure": {"cell": {"a": 5.294, "c": 4.048}, "sites": [["Th", "1a", 0, 0, 0], ["Ni", "2c", "1/3", "2/3", 0], ["Al", "3g", 0.5, 0, 0.5]], "relaxed_in": "r²SCAN", "starting_structure": "a calculated one from the Materials Project"}, "values": {"sites": {"Th": {"Vzz_1e21_V_per_m2": 17.1, "asymmetry": 0.0, "isotope": "229Th", "quadrupole_coupling_size_MHz": 1288, "highest_NQR_line_MHz": 386}, "Ni": {"Vzz_1e21_V_per_m2": -0.61, "asymmetry": 0.0, "isotope": "61Ni", "quadrupole_coupling_size_MHz": 2.41, "highest_NQR_line_MHz": 1.2}, "Al": {"Vzz_1e21_V_per_m2": -1.31, "asymmetry": 0.07, "Vzz_axis": "along c", "isotope": "27Al", "quadrupole_coupling_size_MHz": 4.66, "highest_NQR_line_MHz": 1.4}}}, "ground_state": {"method": "r²SCAN", "program": "our DFT code", "energy_above_hull_meV_per_atom": 0, "magnetic_order": "none"}, "notes_on_the_results": {"notes": ["By Löwdin's projections, Al's p orbital along the axis of Vzz holds 0.91 electrons, and the two across it 0.76 each on average. These counts move charge from anions to cations, so they compare only between sites with like neighbours, and to about 0.03 electron. In our tests an imbalance of under 0.2 electron followed the gradient poorly.", "At Th and Ni, a coarser mesh of k-points may change the gradient by up to a quarter, or by 0.04 × 10²¹ V/m² where it is small."]}, "run_times": {"this_property": ["Our DFT code, r²SCAN single point with electric field gradients (6 atoms, 5,120 k-points): 6 s on 16 vCPUs (AMD EPYC).", "Our DFT code, r²SCAN single point with electric field gradients (6 atoms, 2,304 k-points): 17 s on 4 vCPUs (AMD EPYC).", "Our DFT code, r²SCAN single point (6 atoms, 1,200 k-points): 12 s on 4 vCPUs (AMD EPYC).", "Together these used 3.5 vCPU-minutes."]}}